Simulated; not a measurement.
{"formula": "Cs3B6H12Se4Br", "space_group": "P6_3mc", "property": "point defect", "of": {"defect": "Se on B's site", "site": ["B", "6c", 0.2308, 0.7692, 0.3657]}, "method": {"name": "r²SCAN supercell at one k-point, searched from several starting structures in PBEsol, corrected for its size, and set against HSE06's band edges", "program": "VASP 6.6.1, with our DFT code for the band edges and the permittivity, and pydefect 0.10.1 for the correction"}, "notes": ["Charges from +3 to −1 were calculated, in a supercell of 104 atoms whose images lie 10.7 Å apart. There, at one mean-value k-point, away from Γ, VASP relaxed 18 defect structures with PBEsol, and then, with r²SCAN, the best at each charge that the defect held. A relaxation stops, often at its first step in the second functional, once it is predicted to gain under 4 meV more in the first or 8 meV in the second, and that gain is counted. One that runs out of steps may have up to 50 meV left. The size correction (after Kumagai and Oba) uses a static permittivity of 5.4 to 5.9 by axis.", "The remaining notes are on the crystal's structure and ground state.", "The gap in r²SCAN is typically 20 to 30% too narrow, by our tests."], "caution": "Some of these results are doubtful; see the notes after them.", "values": {"host_band_gap_eV": 5.62, "stable_charges": [1, 0, -1], "transition_levels": [{"charges": "+1/0", "above_valence_band_eV": 2.04, "below_conduction_band_eV": 3.58}, {"charges": "0/-1", "above_valence_band_eV": 2.39, "below_conduction_band_eV": 3.23}], "formation_energy_with_fermi_level_at_valence_band_top_eV": {"+1": -0.04, "0": 2.01, "-1": 4.4}, "formation_energy_with_fermi_level_in_mid_gap_eV": 1.59, "growth_for_these_energies": {"chemical_potentials_from_elements_at_0_K_eV": {"Se": -0.09, "B": -0.4}, "in_equilibrium_with": ["solid CsBr from the Materials Project", "solid Cs₃(B₁₂H₁₂)Br from the Materials Project", "solid BSe₂ from the Materials Project", "solid Cs₄B₉Se₉ from the Materials Project"]}, "unpaired_electrons": {"+1": 0, "0": 1, "-1": 0}, "capture_of_a_carrier": {"charge_before": 0, "captures": "electron", "zero_phonon_line_eV": 3.23, "relaxation_energy_eV": 1.49, "mean_phonon_energy_meV": null, "huang_rhys_factor": null, "classical_barrier_to_nonradiative_capture_eV": null, "emission_peak_if_radiative_eV": 1.74, "emission_width_at_300_K_eV": 0.76}}, "structure": {"cell": {"a": 10.721, "c": 8.887}, "sites": [["Cs", "6c", 0.1558, 0.8442, 0], ["B", "6c", 0.2308, 0.7692, 0.3657], ["B", "6c", 0.4363, 0.5637, 0.6689], ["H", "6c", 0.4338, 0.5662, 0.8046], ["H", "6c", 0.4963, 0.5037, 0.6174], ["H", "12d", 0.1076, 0.4044, 0.3236], ["Se", "2b", "1/3", "2/3", 0.2765], ["Se", "6c", 0.2258, 0.7742, 0.5969], ["Br", "2a", 0, 0, 0.254]], "relaxed_in": "r²SCAN", "starting_structure": "a calculated one from the Materials Project"}, "ground_state": {"method": "r²SCAN", "program": "our DFT code", "energy_above_hull_meV_per_atom": 0, "magnetic_order": "none"}, "notes_on_the_results": {"notes": ["Aligned by the mean electrostatic potential, HSE06's valence-band top lies 0.38 eV below r²SCAN's, and its conduction-band bottom 0.23 eV above r²SCAN's, whose gap is 5.01 eV with the supercell's settings. Unless it is said below, a deep level stays put while those edges move, so its depth changes by that edge's shift.", "At a charge of +1, it has 1 H at 1.48 Å, where B had 2 H at 1.20 Å (of which 1 H is now 2.16 Å away), and lies 1.0 Å off the site, and one H atom has moved 1.9 Å off its site, and one H and one Se have formed a bond of 1.50 Å. At a charge of 0, with one unpaired electron and 87% of the atoms' spin on two Se, it has 1 H at 1.47 Å, where B had 2 H at 1.20 Å (of which 1 H is now 1.93 Å away), and lies 0.8 Å off the site, and one H atom has moved 1.9 Å off its site, and one H and one Se have formed a bond of 1.58 Å. At a charge of −1, it has 2 H at 1.49 to 1.56 Å, where B had 2 H at 1.20 Å, and lies 1.3 Å off the site, and 2 H atoms have moved 1.5 to 2.0 Å off their sites.", "By these energies the crystal can't form from Br₂ and H₂ at 1000 K and 1 bar (−1.08 eV for Br and −0.71 eV for H), so the growth that needs the least of those gases is taken, whether or not it is the best.", "At a charge of 0 the defect can capture an electron from the conduction-band bottom, which frees 3.23 eV. The atoms then rearrange, by 11.5 amu^½ Å in mass-weighted distance, and give 1.49 eV to phonons, so the emission peaks at 1.74 eV. Of that relaxation, 0.19 eV is the correction for the cell's size, mostly for the ions' polarisation beyond it. The motion and its forces are only those within the cell. An atom moves by 1.5 Å or more, so that distance is too long if a like site lies nearer. By the forces that set off that motion, the phonons' mean energy is 55 meV, and so the Huang–Rhys factor is 27. That makes the band 0.67 eV wide at half its height in the cold, and 0.76 eV at 300 K. The two states' parabolas cross 0.50 eV up, which is the classical barrier to capture without light. Any error in HSE06's gap passes into these energies. One pair of parabolas doesn't describe so long a move, so the phonons' energy, the Huang–Rhys factor and the barrier can't be trusted. The electron is taken from its band's edge, though by this method it first traps itself in this crystal, by 0.77 eV, which would lower the zero-phonon line by as much. In our tests in GaN, this method's emission peaks were 0.15 to 0.9 eV too low.", "At a charge of +3 at least one starting structure didn't settle, or rearranged the whole cell, and is left out. It didn't settle on every site, so a lower one may have been missed.", "With the Fermi level less than 0.04 eV above the valence-band top, or less than 1.22 eV below the conduction-band bottom, its energy is below zero, so it would form until it had pushed the Fermi level back. The supercell's shape and volume were held, and the strain around this Se reaches its images, so the formation energies may be too high or too low.", "Only the nearest neighbours are listed, so longer bonds may be left out. HSE06 often makes so wide a gap too narrow, by a few tenths of an eV or, in the widest, by over 2 eV, so levels may lie further from one edge or both than is given, and one just inside the true gap may be missed. The edges' error also passes into the formation energies of charged states, and of those with a shallow or localised carrier."], "on_the_method": {"known_error": "This sort of defect wasn't checked systematically, but donors' levels deeper than 0.1 eV were 0.4 eV from measured ones on average, and anion vacancies' 0.6 eV; formation energies were 0.5 eV off for Schottky and Frenkel pairs, nearly all in halides, and a like calculation of neutral oxygen vacancies was 0.8 eV off."}}, "run_times": {"this_property": ["Our DFT code, r²SCAN single point (52 atoms, 3×3×3 k-mesh): 54 s on 4 vCPUs (Intel Xeon).", "Our DFT code, HSE06 single point with band energies (52 atoms, 12 k-points, bands at 2 k-points): 2.2 min on 32 vCPUs (AMD EPYC).", "Our DFT code, r²SCAN single point with band energies (52 atoms, 36 k-points, bands at 4 k-points): 12 s on 16 vCPUs (AMD EPYC).", "Our DFT code, r²SCAN DFPT Γ-point phonons, permittivity and Born charges with their ground state (52 atoms, 3×3×3 k-mesh, further k-points of its own for the field's response): 4.3 min on 16 vCPUs (Intel Xeon).", "pydefect, finite-size charge corrections, 20 runs: 2 to 4 s each on 4 vCPUs, summing to 46 s.", "Its runs, timed or not, include those on the perfect crystal, and any on an element, but not those behind its hull of competing phases."]}}